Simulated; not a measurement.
{"formula": "Rb3Tm2SbTe6", "space_group": "C2/m", "property": "relaxed structure and formation energy", "method": {"name": "r²SCAN+rVV10", "program": "our DFT code"}, "notes": ["A learned potential took the relaxation's first steps, and DFT finished it. No distortion of lower symmetry was looked for, except any that an order of spins or orbitals brings, so the crystal may be unstable against one.", "The hull is built from a list of measured and predicted phases of these elements, in the same method. Most of those were relaxed by a learned potential and then loosely by DFT, which in a few left the potential's cell as it was.", "A label such as Rb1 counts that element's sites, in the structure's order.", "The formation energy is relative to bcc Rb, hcp Tm (taken without spin, though weak 5d moments would lower that metal by about 25 meV per atom in r²SCAN with 4f frozen), rhombohedral Sb and trigonal Te.", "Our list of phases has no other structure of this formula, so none was compared.", "Tm is calculated as trivalent, with its 4f electrons held in the core, so their moment and levels are left out. Its PAW file is pslibrary's, regenerated with an added f projector that was set by agreement with VASP.", "Holding 4f in the core leaves false steps in formation energy from one lanthanide to the next. The energy above the hull mostly cancels these steps. A frozen 4f shell overstates the lanthanides' contraction. In our r²SCAN tests against measured cells, insulators' volumes were typically 2% too large with Pr or Nd and 1 to 2% too small with Dy to Tm, against 0.5% too large with Y, La or Lu. Tm's empty 4f level may really lie below the conduction band, and narrow the gap.", "The gap in r²SCAN+rVV10 is usually too narrow, unless a real 4f level lies inside it."], "structure": {"cell": {"a": 7.727, "b": 13.384, "c": 8.791, "beta": 107.03}, "sites": [["Rb", "2a", 0, 0, 0], ["Rb", "4g", 0, 0.3343, 0], ["Tm", "4h", 0, 0.1668, 0.5], ["Sb", "2d", 0, 0.5, 0.5], ["Te", "4i", 0.2305, 0, 0.698], ["Te", "8j", 0.2339, 0.3322, 0.6984]], "relaxed_in": "r²SCAN+rVV10", "before_relaxation": {"source": "a calculated one from the Alexandria database", "space_group": "C2/m", "cell": {"a": 7.826, "b": 13.555, "c": 8.909, "beta": 107.03}, "sites": [["Rb", "2a", 0, 0, 0], ["Rb", "4g", 0, 0.3344, 0], ["Tm", "4h", 0, 0.1668, 0.5], ["Sb", "2d", 0, 0.5, 0.5], ["Te", "4i", 0.2296, 0, 0.6956], ["Te", "8j", 0.2332, 0.3322, 0.696]]}}, "values": {"formation_energy_eV_per_atom": -1.282, "energy_above_hull_meV_per_atom": 0, "band_gap_eV": 2.16, "gap_is_direct": false, "least_direct_gap_eV": 2.29, "density_g_per_cm3": 5.66, "volume_Å3_per_atom": 36.22, "magnetic_order_without_4f_moments": "none", "dimensions_of_bonding": 3, "is_polar": false, "nearest_neighbours_Å": {"Tm–Te": 3.06, "Sb–Te": 3.08, "Rb–Te": 3.6}, "neighbours": {"Rb1": "6 Te (2 at 3.60 and 4 at 3.62 Å) [RbTe₆ octahedron, angles 76 to 104°]", "Rb2": "6 Te (4 at 3.61 and 2 at 3.62 Å) [RbTe₆ octahedron, angles 76 to 104°]", "Tm": "6 Te at 3.06 Å [TmTe₆ octahedron, angles 86 to 93°]", "Sb": "6 Te at 3.08 Å [SbTe₆ octahedron, angles 86 to 94°]", "Te1": "2 Tm at 3.06 Å, 1 Sb at 3.08 Å and 3 Rb (1 at 3.60 and 2 at 3.61 Å)", "Te2": "2 Tm at 3.06 Å, 1 Sb at 3.08 Å and 3 Rb (1 at 3.61 and 2 at 3.62 Å)"}, "lowest_mixture_of_other_formulas": [{"formula": "RbTmTe2", "space_group": "P6_3/mmc", "share_of_atoms": 0.667, "formation_energy_eV_per_atom": -1.619, "structure_is_by_analogy": true}, {"formula": "RbSbTe2", "space_group": "R-3m", "share_of_atoms": 0.333, "formation_energy_eV_per_atom": -0.606, "structure_is_by_analogy": true}], "energy_above_that_mixture_meV_per_atom": -1}, "notes_on_the_results": {"notes": ["Through its 6 Te, Tm shares edges with 3 Tm and 3 Sb. Through its 6 Te, Sb shares edges with 6 Tm. That count leaves out Rb.", "No moments survive from a start with parallel spins.", "The band gap is indirect, from a point near k = (0.22, 0, −0.07) to the zone-boundary point k = (0, 1, 0). The least direct gap lies at a point near k = (0.14, 0.38, −0.17). The calculation leaves out spin–orbit coupling, which may narrow its gap. In our tests on 257 tellurides, it took 0.2 eV off the gap in the median, and up to 0.6. Here k is in the reciprocal axes of the conventional cell.", "A further run with spin–orbit coupling gave no result, since in it the electrons did not reach self-consistency."], "on_the_method": {"known_error": "On compounds with a large volume per atom in our tests, it missed measured formation enthalpies by 0.06 eV per atom and volumes by 1.7% on average. Its competing phases and elements may have used any of our builds. Put on one zero, their energies agreed within 0.13 meV per atom in nine of ten, but about one magnetic run in fifty ended in another state."}}, "run_times": {"relaxation_and_ground_state": ["The learned potential PET-OMat, first guess at the structure, which DFT may not use (12 atoms): 9 s on 4 vCPUs (AMD EPYC).", "Our DFT code, r²SCAN+rVV10 single point (12 atoms, 3×3×3 k-mesh, spin-polarised): 42 s on 4 vCPUs (Intel Xeon).", "Our DFT code, r²SCAN+rVV10 relaxation, 2 runs (12 atoms): 14 s (100 k-points, 2 steps) and 20 s (3×3×3 k-mesh, 5 steps) on 16 vCPUs (Intel Xeon).", "Our DFT code, r²SCAN+rVV10 single point with band energies, 2 runs (12 atoms, 3×3×3 k-mesh): 14 s (bands at 39 k-points) and 19 s (bands at 82 k-points) on 16 vCPUs (Intel Xeon).", "Our DFT code, r²SCAN+rVV10 single point with band energies, 2 runs (12 atoms, 3×3×3 k-mesh): 23 s (bands at 10 k-points) and 25 s (bands at 15 k-points) on 4 vCPUs (Intel Xeon)."]}}